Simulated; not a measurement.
{"reaction": "Y(OtBu)3 + H2O → Y(OH)(OtBu)2 + tBuOH", "what": "Exchange of OtBu in tris(tert-butoxo)yttrium with H2O, in the gas", "ligands": {"OtBu": "tert-butoxo", "OH": "hydroxo"}, "about": "Each species is calculated as one uncharged molecule in vacuum, in its lowest form found, whatever its form in a real solid, liquid or vapour. Molecules are chosen to fill series, and some have never been made.", "series": ["Exchange of OtBu in M(OtBu)3 with H2O, in the gas", "Exchange of X in YX3 with H2O, in the gas"], "method": {"program": "The DFT code, in Gaussian basis sets, with all electrons and scalar relativity (X2C).", "structures": "Shapes, conformers and spins were searched with the learned potential OrbMol-v2. The lowest few of each spin were then relaxed in PBE0-D3(BJ), which also gave the harmonic vibrations. That used x2c-TZVPPall on C and H, and the energies' basis on other atoms.", "energies": "Single points on those structures, each with a search for lower electronic states, in x2c-TZVPPall (quadruple zeta from K on) with added diffuse functions, and with no counterpoise correction. Open shells are unrestricted, and so is a singlet where that lowers it. Each species has the spin that is lowest in ωB97M-V, which is the main method. ωB97M(2) is a double hybrid.", "CCSD(T)": "On restricted Hartree–Fock orbitals, in x2c-TZVPPall, plus MP2's change on going to x2c-QZVPPall with added diffuse functions. Hf to Hg instead have cc-pwCVTZ-PP and cc-pwCVQZ-PP, with core potentials. The valence is correlated, with any shells just under it, and the rest is frozen. It isn't extrapolated to a complete basis.", "thermal_terms": "An ideal gas at 1 bar, of rigid rotors with PBE0-D3(BJ)'s unscaled harmonic vibrations. The entropy of modes under about 100 cm⁻¹ is damped by Grimme's formula. Only one conformer counts, so entropies and free energies of floppy molecules are rough. All the methods share these terms, and the spin–orbit shift.", "charges_and_bond_orders": "Intrinsic charges and spin populations come from the DFT code's own form of intrinsic atomic orbitals, and bond orders are Wiberg–Mayer indices in similar orbitals.", "spin_orbit_coupling": "Its shift is that of self-consistent two-component PBE0, in a triple-zeta basis with spin–orbit core potentials on heavy atoms. A light degenerate radical has its first-order lowering instead, and a free F, Cl or Br atom has its hydride's shift plus that lowering (an atom's from the DFT code's built-in PBE atom)."}, "check_against_measurements": "This reaction counts as unchecked, as the check had too few cases like it. On 30 measured exchange enthalpies (nearly all the mean, per ligand, of replacing all of a centre's halides, methyls or hydrides with HF or water), ωB97M-V is off by a mean of 5 kJ/mol (11%), and passes the marks that were set beforehand.", "check_of_the_search": "Of 139 random reactions that were searched again, with 2.5 times the effort and other random starts, 0 of 263 species and 2 of 32 saddles came out over 4 kJ/mol lower. The largest fall in a barrier was 41 kJ/mol (13%). The reaction enthalpies moved by a mean of 0.1 kJ/mol (0.04%). That leaves out 1 whose repeat hadn't ended.", "products_less_reactants": {"enthalpy_at_298_K_kJ_per_mol": {"ωB97M-V": 6.4, "PBE0-D3(BJ)": 9.0, "r²SCAN-D4": 7.2, "ωB97M(2)": 9.1, "CCSD(T)": 12.1}, "agreement": "The 5 values agree on its sign. They span 6 kJ/mol, or 90% of ωB97M-V's.", "its_parts_kJ_per_mol": {"ωB97M-V electronic energy": 6.2, "spin–orbit shift": 0.0, "PBE0-D3(BJ) zero-point energy": 4.3, "heating to 298 K": -4.1}, "PBE0-D3(BJ)_entropy_at_298_K_J_per_mol_K": 25, "ωB97M-V_Gibbs_energy_at_1_bar_kJ_per_mol": {"298 K": -1, "500 K": -9, "700 K": -17}, "D3(BJ)_dispersion's_part_of_PBE0's_value_kJ_per_mol": 6.2}, "barrier": {"path": "One step, in the reactant's spin, in which one molecule of the co-reactant binds to the centre, and passes a hydrogen to the leaving ligand's donor atom. No other mechanism was searched, and one may be faster. Any complex of the two reactants isn't calculated here. Where a Lewis acid meets a base such as NH3 or H2O, the barrier from their complex can be higher by 100 kJ/mol or more.", "search": "It's the lowest found in 48 tries with the learned potential OrbMol-v2, refined in PBE0-D3(BJ). Only the potential's own saddle, which lies close by, was followed downhill to both sides.", "check_against_measurements": "This kind of step is unchecked, as the check had no such case. A check on 9 measured activation energies (of β-hydride elimination from alkyls of B, Al and Ga, and of the decay of SiH4, Si2H6 and GeH4) missed its marks, as only 5 gave a saddle in PBE0. With ωB97M-V added for such saddles, 9 of the same cases give one, and ωB97M-V is off by a mean of 10 kJ/mol (6.3%), and most on Si2H6, whose saddle lies under its products. Its changes between like molecules are 83% off, and too few are clear for a verdict.", "notes": ["The saddle lies below the separate reactants, which first bind to each other.", "In enthalpy the saddle lies below the separate products, so parting those takes more than this barrier."], "from_the_separate_reactants_to_the_saddle_without_tunnelling": {"enthalpy_at_298_K_kJ_per_mol": {"ωB97M-V": -81.6, "PBE0-D3(BJ)": -85.2, "r²SCAN-D4": -89.3, "ωB97M(2)": -79.5}, "agreement": "The 4 values agree on its sign. They span 10 kJ/mol, or 12% of ωB97M-V's.", "its_parts_kJ_per_mol": {"ωB97M-V electronic energy": -75.0, "spin–orbit shift": 0.0, "PBE0-D3(BJ) zero-point energy": -1.3, "heating to 298 K": -5.3}, "PBE0-D3(BJ)_entropy_at_298_K_J_per_mol_K": -175, "ωB97M-V_Gibbs_energy_at_1_bar_kJ_per_mol": {"298 K": -30, "500 K": 7, "700 K": 42}, "D3(BJ)_dispersion's_part_of_PBE0's_value_kJ_per_mol": -13.5}, "saddle_in_PBE0-D3(BJ)": {"imaginary_wavenumber_cm⁻¹": 831, "breaking": [{"bond": "O–H", "length_Å": 1.192, "order": 0.43}, {"bond": "Y–O", "length_Å": 2.227, "order": 0.46}], "forming": [{"bond": "O–H", "length_Å": 1.24, "order": 0.39}, {"bond": "Y–O", "length_Å": 2.278, "order": 0.41}], "moving_hydrogen's_intrinsic_charge_e": 0.37, "centre's_intrinsic_charge_e": 1.4, "atoms_Å": "Y 0.000 0.000 0.000; C 0.455 2.608 3.205; C 1.206 1.314 2.904; C 1.055 0.341 4.069; C 2.681 1.613 2.657; O 0.661 0.735 1.758; H 0.846 3.100 4.098; H -0.605 2.397 3.364; H 0.546 3.298 2.363; H 1.578 -0.591 3.848; H 1.463 0.756 4.993; H 0.000 0.111 4.229; H 3.216 0.690 2.425; H 3.150 2.073 3.530; H 2.788 2.292 1.809; C 1.439 0.306 -3.986; C 1.979 0.809 -2.651; C 2.036 2.333 -2.651; C 3.370 0.236 -2.399; O 1.125 0.388 -1.630; H 2.077 0.613 -4.818; H 0.435 0.700 -4.155; H 1.382 -0.785 -3.978; H 2.405 2.693 -1.688; H 1.037 2.745 -2.813; H 2.695 2.710 -3.436; H 3.748 0.583 -1.435; H 4.076 0.540 -3.176; H 3.327 -0.855 -2.380; C -3.057 2.277 0.498; C -3.289 0.773 0.517; C -3.316 0.262 1.952; C -4.585 0.425 -0.200; O -2.214 0.165 -0.179; H -2.992 2.636 -0.530; H -3.870 2.808 0.998; H -2.126 2.525 1.016; H -3.449 -0.822 1.971; H -4.134 0.716 2.516; H -2.377 0.500 2.458; H -4.738 -0.656 -0.203; H -5.444 0.890 0.288; H -4.545 0.768 -1.235; O -1.207 -1.933 0.029; H -2.002 -1.053 -0.089; H -1.347 -2.681 -0.547"}}, "rates": {"method": "Transition-state theory for this one path, with no tunnelling or recrossing, for a free precursor molecule in 100 Pa of the co-reactant. It's capped where the step or its reverse would outrun the collisions of hard spheres 5 Å across. Where the two bind by over about 90 kJ/mol, most of the precursor can be held as their complex, and reacts more slowly than this. It's the forward rate alone, in the high-pressure limit, so a small molecule at a reactor's pressure can be far slower, and a surface far faster. The rates aren't checked against measurements, and an error of 10 kJ/mol changes one 8-fold at 300 °C. The methods share their entropies, whose error can be tenfold too, and isn't in the spread.", "200 °C": "In every method it's at the cap that the reactants' meeting sets, 10^7.0 per s, so the energies don't limit it.", "300 °C": "In every method it's at the cap that the reactants' meeting sets, 10^6.9 per s, so the energies don't limit it.", "400 °C": "In every method it's at the cap that the reactants' meeting sets, 10^6.9 per s, so the energies don't limit it."}, "species": [{"species": "Y(OtBu)3", "name": "tris(tert-butoxo)yttrium", "formula": "C12H27O3Y", "spin": "singlet", "starts_relaxed": {"by the learned potential": 48, "by DFT, until clearly higher": 2}, "in_PBE0-D3(BJ)": {"bonds_to_the_centre": [{"ligand": "OtBu", "count": 3, "distances_Å": {"Y–O": 2.025}, "bond_order": 0.89, "relaxed_force_constant_N_per_m": 291, "ligand's_intrinsic_charge_e": -0.47}], "angles_degrees": {"O–Y–O": [120]}, "centre's_charge_e": {"intrinsic": 1.4, "Bader": 2.24}, "dipole_moment_D": 0.1, "highest_filled_level_eV": -7.08, "orbital_gap_eV": 5.69, "zero_point_energy_kJ_per_mol": 983.6, "entropy_at_298_K_J_per_mol_K": 696, "strongest_harmonic_infrared_bands_[cm⁻¹,km/mol]": [[1048, 858], [1235, 830], [3041, 206], [3124, 289], [3129, 265]], "atoms_Å": "Y 0.000 0.000 0.000; C 1.341 1.632 3.609; C 1.727 0.319 2.937; C 1.372 -0.854 3.846; C 3.220 0.308 2.627; O 1.012 0.196 1.743; H 1.874 1.771 4.552; H 0.269 1.648 3.812; H 1.581 2.473 2.954; H 1.635 -1.796 3.361; H 1.904 -0.798 4.798; H 0.299 -0.859 4.049; H 3.492 -0.625 2.128; H 3.819 0.401 3.535; H 3.470 1.136 1.961; C 0.738 -0.630 -4.062; C 1.709 -0.232 -2.955; C 2.339 1.120 -3.273; C 2.797 -1.290 -2.806; O 1.009 -0.130 -1.750; H 1.244 -0.720 -5.025; H -0.051 0.119 -4.154; H 0.273 -1.589 -3.825; H 3.019 1.414 -2.471; H 1.562 1.883 -3.364; H 2.901 1.089 -4.209; H 3.477 -1.015 -1.997; H 3.377 -1.400 -3.724; H 2.349 -2.257 -2.565; C -4.002 1.111 -0.425; C -3.413 -0.228 0.007; C -3.890 -0.578 1.413; C -3.827 -1.320 -0.974; O -2.021 -0.127 0.010; H -3.647 1.370 -1.425; H -5.094 1.080 -0.445; H -3.693 1.897 0.267; H -3.455 -1.529 1.730; H -4.977 -0.665 1.457; H -3.575 0.193 2.118; H -3.396 -2.277 -0.673; H -4.913 -1.430 -1.016; H -3.465 -1.080 -1.976"}}, {"species": "H2O", "name": "water", "formula": "H2O", "smiles": "O", "spin": "singlet"}, {"species": "Y(OH)(OtBu)2", "name": "bis(tert-butoxo)(hydroxo)yttrium", "formula": "C8H19O3Y", "spin": "singlet", "starts_relaxed": {"by the learned potential": 40, "by DFT, until clearly higher": 2}, "in_PBE0-D3(BJ)": {"bonds_to_the_centre": [{"ligand": "OH", "count": 1, "distances_Å": {"Y–O": 2.029}, "bond_order": 0.9, "relaxed_force_constant_N_per_m": 295, "ligand's_intrinsic_charge_e": -0.5}, {"ligand": "OtBu", "count": 2, "distances_Å": {"Y–O": 2.023}, "bond_order": 0.9, "relaxed_force_constant_N_per_m": 292, "ligand's_intrinsic_charge_e": -0.47}], "angles_degrees": {"O–Y–O": [118, 121]}, "centre's_charge_e": {"intrinsic": 1.43, "Bader": 2.25}, "dipole_moment_D": 0.18, "highest_filled_level_eV": -7.18, "orbital_gap_eV": 5.81, "zero_point_energy_kJ_per_mol": 688.3, "entropy_at_298_K_J_per_mol_K": 586, "strongest_harmonic_infrared_bands_[cm⁻¹,km/mol]": [[602, 238], [1048, 430], [1235, 407], [1259, 185], [3124, 198]], "atoms_Å": "Y 0.000 0.000 0.000; O -0.990 -0.032 -1.771; H -1.455 -0.050 -2.600; C 3.856 -1.407 -0.797; C 3.403 -0.297 0.146; C 4.040 1.027 -0.264; C 3.788 -0.640 1.581; O 2.014 -0.173 0.064; H 4.940 -1.536 -0.771; H 3.559 -1.172 -1.821; H 3.391 -2.354 -0.513; H 3.705 1.825 0.401; H 3.748 1.282 -1.285; H 5.130 0.977 -0.219; H 3.445 0.145 2.258; H 4.869 -0.744 1.692; H 3.319 -1.579 1.882; C -1.290 1.634 3.605; C -1.662 0.297 2.973; C -1.219 -0.848 3.878; C -3.168 0.229 2.741; O -1.006 0.181 1.745; H -1.592 2.455 2.951; H -1.779 1.769 4.572; H -0.210 1.690 3.754; H -1.472 -1.807 3.421; H -1.702 -0.795 4.856; H -0.137 -0.811 4.025; H -3.433 -0.721 2.272; H -3.722 0.316 3.679; H -3.482 1.036 2.077"}}, {"species": "tBuOH", "name": "tert-butanol", "formula": "C4H10O", "smiles": "CC(C)(C)O", "spin": "singlet"}], "run_times": ["search over shapes, conformers and spins, with the learned potential OrbMol-v2, 4 runs (3 to 43 atoms): 13 to 350 s each on 4 vCPUs (AMD EPYC).", "PBE0-D3(BJ) relaxations and vibrations, in the DFT code, 2 runs (31 to 43 atoms): 574 to 924 s each on 16 vCPUs (AMD EPYC).", "single points in four functionals, with PBE0's charges and bond orders, in the DFT code, 3 runs (31 to 46 atoms): 218 to 429 s each on 16 vCPUs (AMD EPYC).", "PBE0-D3(BJ) relaxations and vibrations, in the DFT code, 2 runs (3 to 15 atoms): 7 to 30 s each on 4 vCPUs (AMD EPYC).", "single points in four functionals, with PBE0's charges and bond orders, in the DFT code, 2 runs (3 to 15 atoms): 13 to 38 s each on 4 vCPUs (AMD EPYC).", "PBE0 single points without and with spin–orbit coupling, in the DFT code, 2 runs (43 to 46 atoms): 44 to 46 s each on 16 vCPUs (AMD EPYC).", "CCSD(T) in a triple-zeta basis, and MP2 in a quadruple-zeta one, in the DFT code, 2 runs (31 to 43 atoms): 49 to 162 s each on one H200.", "PBE0 single points without and with spin–orbit coupling, in the DFT code, 2 runs (3 to 15 atoms): 3 to 5 s each on 4 vCPUs (AMD EPYC).", "CCSD(T) in a triple-zeta basis, and MP2 in a quadruple-zeta one, in the DFT code (3 atoms): 3 s on 4 vCPUs (AMD EPYC).", "PBE0 single points without and with spin–orbit coupling, in the DFT code (31 atoms): 51 s on 8 vCPUs (AMD EPYC).", "CCSD(T) in a triple-zeta basis, and MP2 in a quadruple-zeta one, in the DFT code (15 atoms): 28 s on 16 vCPUs (AMD EPYC).", "search for the saddle point, with the learned potential OrbMol-v2 (46 atoms): 1,890 s on 4 vCPUs (AMD EPYC).", "PBE0-D3(BJ) saddle search and vibrations, in the DFT code (46 atoms): 675 s on 16 vCPUs (AMD EPYC)."]}